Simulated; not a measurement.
{"formula": "RbY(SeO3)Cl2", "space_group": "P-1", "property": "relaxed structure and formation energy", "method": {"name": "r²SCAN", "program": "dft", "known_error": "On oxides and halides in our tests, it missed measured formation enthalpies by 0.07 eV per atom and volumes by 1% on average. Its competing phases and elements may have used any of our builds. Put on one zero, their energies agreed within 0.13 meV per atom in nine of ten, but about one magnetic run in fifty ended in another state."}, "notes": ["A learned potential took the relaxation's first steps, and DFT finished it. No distortion of lower symmetry was looked for, except any that an order of spins or orbitals brings, so the crystal may be unstable against one.", "The hull is built from a list of measured and predicted phases of these elements, in the same method. Most of those were relaxed by a learned potential and then loosely by DFT, which in a few left the potential's cell as it was.", "In our tests the cohesive energies of 22 transition metals missed by 0.4 eV per atom on average, and a compound carries its elements' errors in proportion.", "A label such as Cl1 counts that element's sites, in the structure's order.", "Our list of phases has no other structure of this formula, so none was compared.", "The gap in r²SCAN is typically 20 to 30% too narrow, by our tests."], "values": {"formation_energy_eV_per_atom": -2.226, "energy_above_hull_meV_per_atom": 0, "cohesive_energy_eV_per_atom": 4.54, "band_gap_eV": 4.93, "gap_is_direct": false, "least_direct_gap_eV": 5.03, "density_g_per_cm3": 3.19, "volume_Å3_per_atom": 24.2, "magnetic_order": "none", "dimensions_of_bonding": 3, "is_polar": false, "nearest_neighbours_Å": {"Se–O": 1.68, "Y–O": 2.28, "Y–Cl": 2.64, "Rb–O": 3.0}, "neighbours": {"Rb": "1 O at 3.00 Å and 6 Cl (5 at 3.30 to 3.40 and 1 at 4.09 Å) [2 more O at 3.82 to 3.91 Å]", "Y": "5 O at 2.28 to 2.42 Å and 2 Cl at 2.64 and 2.65 Å [distorted YO₅Cl₂ pentagonal bipyramid]", "Se": "3 O (1 at 1.68 and 2 at 1.72 Å) [SeO₃ trigonal pyramid]", "Cl1": "1 Y at 2.64 Å and 3 Rb (1 at 3.30, 1 at 3.40 and 1 at 4.09 Å)", "Cl2": "1 Y at 2.65 Å and 3 Rb (1 at 3.33, 1 at 3.36 and 1 at 3.39 Å)", "O1 and O2": "1 Se at 1.72 Å and 2 Y at 2.28 to 2.42 Å", "O3": "1 Se at 1.68 Å, 1 Y at 2.30 Å and 1 Rb at 3.00 Å"}, "shortest_distances_of_other_pairs_Å": {"Y–Y": 3.9, "Rb–Se": 4.0}, "lowest_mixture_of_other_formulas": [{"formula": "Y(SeO3)Cl", "space_group": "Pnma", "share_of_atoms": 0.75, "formation_energy_eV_per_atom": -2.226, "structure_is_from": "the Materials Project"}, {"formula": "RbCl", "space_group": "Fm-3m", "share_of_atoms": 0.25, "formation_energy_eV_per_atom": -2.225, "structure_is_from": "the Materials Project"}], "energy_above_that_mixture_meV_per_atom": -1}, "structure": {"cell": {"a": 6.585, "b": 6.991, "c": 8.833, "alpha": 80.98, "beta": 74.71, "gamma": 88.88}, "sites": [["Rb", "2i", 0.2349, 0.2188, 0.3847], ["Y", "2i", 0.1399, 0.7529, 0.9804], ["Se", "2i", 0.3689, 0.2601, 0.9117], ["Cl", "2i", 0.1048, 0.6875, 0.2889], ["Cl", "2i", 0.2438, 0.8293, 0.6654], ["O", "2i", 0.1829, 0.0765, 0.985], ["O", "2i", 0.1858, 0.4301, 0.9708], ["O", "2i", 0.4969, 0.7592, 0.9499]], "relaxed_in": "r²SCAN", "before_relaxation": {"source": "a calculated one from the Materials Cloud three-dimensional crystals database, as copied in the data set Massive Atomic Diversity", "space_group": "P-1", "cell": {"a": 6.527, "b": 6.974, "c": 8.79, "alpha": 80.94, "beta": 73.97, "gamma": 88.35}, "sites": [["Rb", "2i", 0.2338, 0.2215, 0.3901], ["Y", "2i", 0.1386, 0.7518, 0.9788], ["Se", "2i", 0.3744, 0.2554, 0.9123], ["Cl", "2i", 0.115, 0.6828, 0.2858], ["Cl", "2i", 0.242, 0.8322, 0.6635], ["O", "2i", 0.1815, 0.0738, 0.9877], ["O", "2i", 0.1868, 0.4311, 0.9643], ["O", "2i", 0.4986, 0.7604, 0.943]]}}, "notes_on_the_results": {"notes": ["Through its 2 Cl and 5 O, Y shares edges with 2 Y and 1 Se, and corners with 3 Se. Through its 3 O, Se shares an edge with 1 Y, and corners with 3 Y. That count leaves out Rb.", "The formation energy is relative to bcc Rb, hcp Y (ferromagnetic in r²SCAN, unlike the real metal; the moments lower that metal by about 40 meV per Y atom), trigonal Se, Cl₂ molecules and O₂ molecules.", "No moments survive from a start with parallel spins.", "The band gap is indirect, from the zone-boundary point k = (0, 0.5, 0) to the zone-boundary point k = (0.5, 0, 0.5). The least direct gap lies at a point near k = (0.14, −0.33, 0.05). Here k is in the reciprocal axes of the conventional cell."]}, "run_times": {"relaxation_and_ground_state": ["r²SCAN single point, 2 runs (16 atoms): 9 s (30 k-points, spin-polarised) and 15 s (120 k-points) on 16 vCPUs (AMD EPYC).", "r²SCAN relaxation (16 atoms, 30 k-points, 6 steps): 11 s on 16 vCPUs (AMD EPYC).", "r²SCAN single point with band energies, 3 runs (16 atoms, 30 k-points): from 8 s (bands at 45 k-points) to 16 s (bands at 108 k-points) on 16 vCPUs (AMD EPYC), summing to 37 s.", "r²SCAN single point with band energies (16 atoms, 30 k-points, bands at 15 k-points): 14 s on 4 vCPUs (AMD EPYC).", "Together these used 20 vCPU-minutes."]}}